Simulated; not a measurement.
{"formula": "Mg2Pt4Cu3", "space_group": "C2/m", "property": "orbital make-up of the electronic states", "method": {"name": "r²SCAN, with Löwdin's projections of the states", "program": "our DFT code", "known_error": "In our tests on 61 crystals, our DFT code and VASP agreed within 0.05 eV on a centre and 1 point on a share nine times in ten, but another choice of orbitals often changes a share by 10 to 60% of itself, and typically moves a centre by 0.1 eV, or by 0.3 for an early metal's d and 0.7 for a metal's p."}, "notes": ["Our DFT code projects the states on free atoms' orbitals, made orthogonal by Löwdin's method, and our own script averages over energy, so counts and shares are approximate.", "A shell's centre is the mean energy of the middle 80% of its filled states, over all its element's atoms, and its marks are the means around their 10% and 90% points. Its count includes its share of the bonds, so a formally empty shell has one too.", "Energies are from the Fermi level, and states are counted down to −12 eV. A shell may have gaps between its marks, so its centre is a mean and needn't be a level. Weight in a distant band can pull a mark far out, and the centre too.", "Densities of states are of both spins, and are converged to about 5%, except beside narrow peaks and in dips. Those at the Fermi level are averaged over about 0.1 eV, so beside a steep edge they take in its tail.", "These states are calculated without spin–orbit coupling, which would split Pt 5d."], "caution": "Some of these results are doubtful; see the notes after them.", "structure": {"cell": {"a": 8.4, "b": 3.934, "c": 8.102, "beta": 107.29}, "sites": [["Mg", "4i", 0.3263, 0, 0.777], ["Pt", "4i", 0.014, 0, 0.3397], ["Pt", "4i", 0.3374, 0, 0.1123], ["Cu", "2a", 0, 0, 0], ["Cu", "4i", 0.3432, 0, 0.4468]], "relaxed_in": "r²SCAN", "starting_structure": "a calculated one from the Alexandria database"}, "values": {"filled_shells": {"Pt 5d": {"electrons_per_atom": 9.3, "centre_eV": -3.21, "lower_mark_eV": -5.3, "upper_mark_eV": -1.1}, "Cu 3d": {"electrons_per_atom": 9.8, "centre_eV": -2.6, "lower_mark_eV": -4.3, "upper_mark_eV": -1.3}}, "states_at_the_fermi_level_per_eV_per_atom": 0.31, "mean_states_per_eV_per_atom_in_ranges_from_the_fermi_level": {"−1.5 to 0 eV": 0.94, "−0.3 to 0 eV": 0.32, "0 to 0.3 eV": 0.32, "0 to 1.5 eV": 0.3}, "shares_at_the_fermi_level_percent": {"Pt 5d": 46, "Cu 3d": 13, "the rest": 41}, "states_at_the_fermi_level_per_eV_per_atom_of_its_element": {"Pt 5d": 0.32, "Cu 3d": 0.12}}, "ground_state": {"method": "r²SCAN", "program": "our DFT code", "energy_above_hull_meV_per_atom": 59, "magnetic_order": "none"}, "notes_on_the_results": {"notes": ["Within 1.5 eV of the Fermi level the density of states, per eV and atom and averaged over about 0.1 eV, is highest (1.96) at −1.45 eV. Within 1.5 eV of the Fermi level it is lowest (0.24) at +1.45 eV.", "The rest of the states lies in shells that aren't named, such as most elements' outer s, or in no orbital, as between the atoms. At the Fermi level it is so large that the named shells are a poor description. Most metals' empty p shells aren't projected on, so their neighbours' counts and shares take in part of that weight."]}, "run_times": {"this_property": ["Our DFT code, r²SCAN single point with density of states (9 atoms, 500 k-points, 3,249-point k-mesh for the density of states): 50 s on 16 vCPUs (AMD EPYC)."]}}